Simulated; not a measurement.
{"step": "C2H4* → CH2CH* + H*", "face": "HfN(100)", "about": "Part of a network of reactions for the thermal atomic layer deposition of HfN on itself. The slab was cut from the crystal at rev-vdW-DF2's lattice (a = 4.529 Å), and is 6.9 Å thick, with its lowest 50% of atoms held and Hf and N outermost. In rev-vdW-DF2 it had the lowest surface energy of 6 endings with the film's own formula, of 6 low-index faces that aren't polar, each in its smallest cell. In rev-vdW-DF2's tests of this slab with Cl, CO and an adatom, a finer k-mesh than the energies' moved an energy of adsorption by up to 0.02 eV (1.1%), a wider cell (where the site was the same) by 0.01 eV (0.6%), and more held layers by 0.07 eV (3.0%), where the percentages are of those energies' mean size. Its low work function can bring the program's warning of density in the vacuum, but 7.5 Å more vacuum moved the energies of NH₃, NH₂ and Br by at most 0.001 eV (0.1% of their binding). Vibrations are taken on a rigid slab, so by the reduced mass the stretch of a bond to one of its N, other than H's, can be a quarter or more too low.", "method": "Plane-wave PAW DFT in our DFT code. rev-vdW-DF2 made the structures and vibrations, from starts that learned potentials proposed, and r²SCAN+rVV10, optB88-vdW and RPBE are single points on those structures. optB88-vdW is close kin to rev-vdW-DF2, so their agreement shows little, and RPBE has no dispersion, so it binds large fragments too weakly. A star marks what is adsorbed. Each fragment is alone in its cell on a clean face, where a film that grows is crowded and rough. Energies are electronic, with no zero-point energy unless they say so. The slab is Hf40N40, with its lowest 40 atoms held, in a cell of 1.03 nm² by 25 Å, with a dipole correction. Its k-mesh is 2×2 shifted for structures and 3×3 for energies, which are extrapolated from a Gaussian smearing of 0.2 eV. Each energy had a search for lower electronic states. rev-vdW-DF2's also tested for a magnet, and the other methods have spin only where it found one. Wavenumbers are with the slab held still, so by the reduced mass the stretch of a bond to one of its atoms is too low, by up to about half where that atom is much the lighter. Reactants and products are each at their lowest found, and apart, from runs that aren't among those timed here. Free molecules and solids were relaxed in rev-vdW-DF2 too, in cells and meshes of their own, and each method has one cutoff for them and the slab. Atoms count as bonded within 1.22 times the sum of their covalent radii plus 0.1 Å, and hollows of different stacking aren't told apart.", "search": "The learned potential PET-MAD began 18 scans and 40 guesses with the bonds half made, and refined the lowest, which it also tried at 24 other places. Another learned potential climbed from 32 copies of the lowest tops. DFT tried 2 of the lowest paths, and a lower one may exist. Moves between sites and conformers are taken to be faster than the step. One calculator jumped between all these structures, which is the likely cause of any warning on its trajectory's energy.", "known_errors": ["Against 15 barriers of small molecules on Ru, Rh, Ir and NiAl, derived from measurements (three are those of functionals that match molecular beams, one of them RPBE), the mean absolute error was 0.41 eV (46% of the mean size) in rev-vdW-DF2, 0.50 (55%) in r²SCAN+rVV10, 0.35 (39%) in optB88-vdW and 0.16 (18%) in RPBE. On average rev-vdW-DF2 put the 7 from the gas 0.56 eV (77%) too low, the 5 splittings on the surface 0.29 eV (31%) too low and the 3 recombinations 0.28 eV (22%) too high. In rev-vdW-DF2, 29 differences between them of over 0.2 eV (0.87 on average) were 58% off, and 86% had the right sign. So rev-vdW-DF2 missed our pass mark (0.2 eV and 25%, with differences under 50% off and 85% right in sign). RPBE met it. Trends between faces are barely tested. No measured case had a halogen, a precursor or a large ligand, or was on Mo or a silicide.", "A random 162 steps were searched again on PET-MAD alone, about three times as hard and from another seed. In rev-vdW-DF2 its top was over 0.1 eV lower (about 14% of a typical barrier) in 24, and that much higher in 11. Only 10 of the lower ones were converged saddles that lead to the products, and those were at most 0.5 eV lower.", "As a test of the program alone, VASP made r²SCAN+rVV10 single points on the same structures for 1099 steps of smaller fragments without spin. Its barriers differed from our DFT code's by a mean 0.004 eV (0.6% of their mean size), and by at most 0.03."], "outcome": "The top is a saddle that was converged on DFT's forces, with a negative curvature along its mode. DFT relaxations from its two sides gave the structures before and after it. Those could stop at 0.05 eV/Å, so either may be a shelf and no true minimum.", "top_above_the_reactants_eV": {"rev-vdW-DF2": 0.94, "r²SCAN+rVV10": 1.06, "optB88-vdW": 0.98, "RPBE": 1.15, "range": "0.21 eV, 20% of their mean size (0.12 eV without RPBE)"}, "top_above_the_free_molecule_eV": {"rev-vdW-DF2": -0.04, "r²SCAN+rVV10": -0.4, "optB88-vdW": -0.16, "RPBE": 0.62, "range": "1.02 eV, 334% of their mean size (0.36 eV without RPBE)", "signs": "differ, but only by RPBE's"}, "reaction_energy_eV": {"rev-vdW-DF2": 0.26, "r²SCAN+rVV10": 0.28, "optB88-vdW": 0.22, "RPBE": 0.34, "range": "0.12 eV, 44% of their mean size (0.06 eV without RPBE)", "signs": "agree"}, "rates": {"about": "By transition-state theory, at kT/h over the highest in free energy of the top and the two sides, with no tunnelling, diffusion or count of equivalent paths. Where two fragments meet, a constant is per site, and is to be multiplied by both coverages. The adsorbate's atoms vibrate harmonically on a rigid slab, with imaginary modes and those under 50 cm⁻¹ raised to that, which understates the entropy of what is loosely bound.", "°C": [200, 300, 400], "forward": {"rev-vdW-DF2_zero_point_change_to_the_top_eV": -0.12, "rev-vdW-DF2_prefactor_over_the_top_at_300_°C_per_s": "6.7e+12", "log10_rate_constant_per_s": {"rev-vdW-DF2": [4.0, 5.6, 6.7], "r²SCAN+rVV10": [2.8, 4.6, 5.9], "optB88-vdW": [3.6, 5.2, 6.4], "RPBE": [1.8, 3.8, 5.2], "range": [2.2, 1.8, 1.5], "range_without_RPBE": [1.2, 1.0, 0.8]}}, "backward": {"rev-vdW-DF2_zero_point_change_to_the_top_eV": -0.02, "rev-vdW-DF2_prefactor_over_the_top_at_300_°C_per_s": "4.9e+12", "log10_rate_constant_per_s": {"rev-vdW-DF2": [5.6, 6.9, 7.7], "r²SCAN+rVV10": [4.6, 6.1, 7.1], "optB88-vdW": [4.8, 6.2, 7.2], "RPBE": [4.2, 5.7, 6.8], "range": [1.4, 1.2, 0.9], "range_without_RPBE": [1.0, 0.8, 0.6]}}, "from_the_gas": {"about": "Of an ideal gas that is trapped at every collision, and then either leaves or takes this step, on 15 sites a nm².", "collisions_per_site_and_s_at_10_Pa": [15000.0, 14000.0, 13000.0], "log10_chance_per_collision": {"rev-vdW-DF2": [-1.9, -2.1, -2.2], "r²SCAN+rVV10": [0.0, 0.0, -0.1], "optB88-vdW": [-0.7, -1.1, -1.3], "RPBE": [-8.9, -7.9, -7.1], "range": [8.9, 7.9, 7.0], "range_without_RPBE": [1.9, 2.1, 2.1]}}}, "in_rev-vdW-DF2": {"apart": {"C2H4*": "C to 1 Hf (×2)", "CH2CH*": "C to 2 Hf; C to 1 Hf", "H*": "H to 1 Hf"}, "along_the_path": {"before": {"eV_against_the_top_on_the_structures_mesh": -0.93, "parting_C1–H3_Å": 1.11, "bonded": "C to 2 Hf; C to 1 Hf"}, "top": {"eV_against_the_top_on_the_structures_mesh": 0.0, "parting_C1–H3_Å": 1.76, "bonded": "C to 2 Hf; H to 1 Hf; C to 1 Hf"}, "after": {"eV_against_the_top_on_the_structures_mesh": -0.42, "parting_C1–H3_Å": 3.2, "bonded": "C to 2 Hf; H to 2 Hf; C to 1 Hf"}}, "at_the_top": {"bonds_to_the_slab_Å": {"C1–Hf(s)": [2.29, 2.51], "H3–Hf(s)": [1.94], "C4–Hf(s)": [2.56]}, "own_bonds_Å": {"C1–H2": 1.1, "C1–C4": 1.39, "C4–H5": 1.1, "C4–H6": 1.09}, "bader_charge_e": -1.05, "bader_charges_e": {"C1": -0.39, "H2": -0.01, "H3": -0.36, "C4": -0.26, "H5": -0.04, "H6": 0.01}, "work_function_eV": {"clean": 2.87, "with_it": 3.21}, "d_band_centre_of_the_bonded_atoms_when_clean_eV": 1.44, "largest_move_of_a_slab_atom_Å": 0.36, "wavenumbers_cm-1": "621i 112 188 278 284 435 491 608 787 893 991 1182 1275 1413 1438 2924 2939 3040", "structure_Å": "C1 0.00 0.00 1.97; H2 0.16 -0.99 2.42; H3 -1.76 0.05 2.09; C4 0.82 0.99 2.49; H5 0.60 2.05 2.27; H6 1.45 0.84 3.37; Hf(s) 1.48 0.63 0.04; Hf(s) -1.43 -0.31 0.21"}}, "notes": ["No barrier was sought between the gas and its adsorbed state."], "run_times": ["a search for a fragment's poses with the learned potential PET-MAD (86 atoms): 85 s on 16 vCPUs (AMD EPYC).", "a search for a step's saddles with the learned potential PET-MAD (86 atoms): 1,097 s on 16 vCPUs (Intel Xeon).", "rev-vdW-DF2 search for a saddle and its ends in our DFT code, with the learned potential PET-MAD choosing the steps (86 atoms): 1,172 s on 16 vCPUs (AMD EPYC).", "rev-vdW-DF2 relaxation of a slab in our DFT code (80 atoms): 41 s on 16 vCPUs (AMD EPYC).", "rev-vdW-DF2 single point on a slab in our DFT code, with a search for lower electronic states, 3 runs (80 to 86 atoms): 50 to 641 s each on 16 vCPUs (AMD EPYC, Intel Xeon).", "r²SCAN+rVV10 single point on a slab in our DFT code, with a search for lower electronic states, 2 runs (80 to 86 atoms): 185 to 586 s each on 16 vCPUs (AMD EPYC, Intel Xeon).", "optB88-vdW single point on a slab in our DFT code, with a search for lower electronic states, 2 runs (80 to 86 atoms): 68 to 107 s each on 16 vCPUs (AMD EPYC, Intel Xeon).", "RPBE single point on a slab in our DFT code, with a search for lower electronic states, 2 runs (80 to 86 atoms): 60 to 126 s each on 16 vCPUs (AMD EPYC, Intel Xeon).", "searches for saddles and their ends with a learned potential, and not DFT (86 atoms): 18 s on one shared H100.", "rev-vdW-DF2 force constants of an adsorbate by finite differences in our DFT code (86 atoms): 1,154 s on 16 vCPUs (Intel Xeon)."]}